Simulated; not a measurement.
{"formula": "Li8Ta2O9", "space_group": "P-1", "property": "point defect", "of": {"defect": "interstitial Li"}, "method": {"name": "HSE06 supercell at one k-point, with the atoms held where r²SCAN left them after a search in PBEsol, and corrected for its size", "program": "VASP 6.6.1, with our DFT code for the band gap and the permittivities, and pydefect 0.10.1 for the correction", "known_error": "This sort of defect wasn't checked systematically, but donors' levels deeper than 0.1 eV were 0.3 eV from measured ones on average, and anion vacancies' 0.5 eV."}, "notes": ["Charges from +1 to −1 were calculated, in a supercell of 152 atoms whose images lie 8.8 Å apart. There, at one mean-value k-point, away from Γ, VASP relaxed six defect structures with PBEsol, and then, with r²SCAN, the best at each charge that the defect held. A relaxation stops, often at its first step in the second functional, once it is predicted to gain under 4 meV more in the first or 8 meV in the second, and that gain is counted. One that runs out of steps may have up to 50 meV left. The size correction (after Kumagai and Oba) uses a static permittivity of 15.5 to 18.0 by axis.", "Only its likeliest places were calculated, so a lower one may have been missed. Only the nearest neighbours are listed, so longer bonds may be left out.", "In such a compound of Ta, HSE06's gap may be too wide as well as too narrow, and the levels' depths err with it.", "The remaining notes are on the crystal's structure and ground state.", "In a wide-gap oxide of Ti, V, Nb, Ta, Mo or W, the gap in r²SCAN is typically 0 to 15% below the measured edge of absorption, by our tests."], "caution": "Some of these results are doubtful; see the notes after them.", "values": {"host_band_gap_eV": 5.57, "stable_charges": [1, 0], "further_charges_may_be_stable": true, "transition_levels": [{"charges": "+1/0", "above_valence_band_eV": null, "below_conduction_band_eV": null}]}, "structure": {"cell": {"a": 5.846, "b": 8.753, "c": 15.172, "alpha": 87.21, "beta": 79.21, "gamma": 70.63}, "sites": [["Li", "2i", 0.0259, 0.1259, 0.0415], ["Li", "2i", 0.0695, 0.6217, 0.4637], ["Li", "2i", 0.0909, 0.878, 0.7354], ["Li", "2i", 0.0976, 0.4095, 0.1404], ["Li", "2i", 0.1726, 0.6242, 0.237], ["Li", "2i", 0.1753, 0.8704, 0.5369], ["Li", "2i", 0.2061, 0.3729, 0.9603], ["Li", "2i", 0.242, 0.9095, 0.3479], ["Li", "2i", 0.287, 0.6269, 0.0493], ["Li", "2i", 0.2897, 0.3757, 0.764], ["Li", "2i", 0.3292, 0.1295, 0.4459], ["Li", "2i", 0.3716, 0.8388, 0.1587], ["Li", "2i", 0.4188, 0.379, 0.5219], ["Li", "2i", 0.4405, 0.877, 0.9794], ["Li", "2i", 0.4481, 0.1237, 0.2623], ["Li", "2i", 0.4727, 0.6602, 0.6468], ["Ta", "2i", 0.0077, 0.375, 0.3487], ["Ta", "2i", 0.1403, 0.1231, 0.8558], ["Ta", "2i", 0.2427, 0.129, 0.6391], ["Ta", "2i", 0.391, 0.6254, 0.8543], ["O", "2i", 0.0223, 0.355, 0.857], ["O", "2i", 0.0361, 0.1384, 0.5549], ["O", "2i", 0.0408, 0.874, 0.2524], ["O", "2i", 0.1021, 0.3766, 0.6591], ["O", "2i", 0.1005, 0.6351, 0.9401], ["O", "2i", 0.1304, 0.1434, 0.3433], ["O", "2i", 0.1459, 0.8889, 0.0632], ["O", "2i", 0.194, 0.6238, 0.7496], ["O", "2i", 0.205, 0.3852, 0.4359], ["O", "2i", 0.2641, 0.8733, 0.8414], ["O", "2i", 0.277, 0.6128, 0.5605], ["O", "2i", 0.3088, 0.3724, 0.247], ["O", "2i", 0.3413, 0.1117, 0.9426], ["O", "2i", 0.3591, 0.8968, 0.6425], ["O", "2i", 0.4217, 0.1255, 0.7501], ["O", "2i", 0.4231, 0.3627, 0.0569], ["O", "2i", 0.4753, 0.8556, 0.441], ["O", "2i", 0.4886, 0.6056, 0.1559]], "relaxed_in": "r²SCAN", "starting_structure": "a guess, made by putting other elements into another crystal's structure, and relaxing or resizing it with learned potentials"}, "ground_state": {"method": "r²SCAN", "program": "our DFT code", "energy_above_hull_meV_per_atom": 0, "magnetic_order": "none"}, "notes_on_the_results": {"notes": ["VASP then ran HSE06 on three of the defect's structures and on the perfect cell, with the atoms held. Those are the states that were stable in r²SCAN or might become so, and the hybrid hasn't tested any other charge. The valence-band top is the perfect cell's highest level, moved by r²SCAN's step from its k-point to the true top, and the gap of 5.6 eV is HSE06's by our DFT code. These values leave out spin–orbit coupling, which narrows the ground state's gap by 0.03 eV.", "As the Fermi level rises through the gap, the defect's charge goes from +1 to 0. (+1/0) isn't settled: at a charge of 0, the study in r²SCAN, with self-interaction taken out, traps its electron, and the hybrid binds it less than that study does, and by under 0.6 eV if at all, on a structure from that study. It isn't known whether the defect can turn negative.", "Counting from the valence-band top, the study from r²SCAN's energies, in the same gap, has (+1/0) at 4.82 eV. That study's energy at a charge of 0 isn't plain r²SCAN's, whose self-interaction tends to spread a carrier. The trapped electron's energy is taken from its orbital, as calculated in the same structure without that carrier.", "At a charge of +1, it has 3 O at 1.93 to 1.97 Å and 2 Li at 2.06 to 2.28 Å.", "With self-interaction taken out, the study in r²SCAN traps an electron 0.74 eV from the conduction-band bottom, at a charge of 0. Methods can differ by half an eV or more on such a carrier, even on one structure.", "These further numbers aren't settled. A state at a charge of 0 isn't counted, since a carrier is bound less than in r²SCAN with its self-interaction taken out. If it is counted, then by HSE06's own states, at +1 and 0, (+1/0) lies 0.23 eV below the conduction-band bottom.", "No starting structure put a second electron into the first one's distortion, so a state with two may lie lower than any here, which would deepen its level or add one."]}, "run_times": {"this_property": ["Our DFT code, r²SCAN single point (76 atoms, 16 k-points): 16 s on 16 vCPUs (AMD EPYC).", "Our DFT code, HSE06 single point with band energies (76 atoms, 12 k-points, bands at 6 k-points): 6.6 min on 32 vCPUs (AMD EPYC).", "Our DFT code, r²SCAN single point with band energies (76 atoms, 30 k-points, bands at 4 k-points): 20 s on 16 vCPUs (AMD EPYC).", "Our DFT code, r²SCAN DFPT Γ-point phonons, permittivity and Born charges with their ground state (76 atoms, 16 k-points, further k-points of its own for the field's response): 7.3 min on 16 vCPUs (AMD EPYC).", "pydefect, finite-size charge corrections, 15 runs: 2 to 14 s each on 4 vCPUs (AMD EPYC), summing to 73 s.", "Its runs, timed or not, include those on the perfect crystal, and the semilocal search for the defect's structures."]}}